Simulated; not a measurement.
{"step": "RuCl2(CO)* → RuCl(CO)* + Cl*", "face": "CsCl-type RuSi(110)", "about": "Part of a network of reactions for the thermal atomic layer deposition of RuSi on itself. The slab was cut from the crystal at rev-vdW-DF2's lattice (a = 2.931 Å), and is 6.3 Å thick, with its lowest 50% of atoms held and Ru and Si outermost. In rev-vdW-DF2 it had the lowest surface energy of 8 endings of 5 low-index faces that aren't polar, each in its smallest cell, at chemical potentials midway between those of the film's equilibria with its two neighbouring solids. In rev-vdW-DF2's tests of this slab with Cl, CO and an adatom, a finer k-mesh than the energies' moved an energy of adsorption by up to 0.03 eV (1.5%), a wider cell (where the site was the same) by 0.02 eV (1.1%), and more held layers by 0.04 eV (2.2%), where the percentages are of those energies' mean size. The film is taken to be this form of the crystal, though it may grow in another, or be amorphous.", "method": "Plane-wave PAW DFT in our DFT code. rev-vdW-DF2 made the structures and vibrations, from starts that learned potentials proposed, and r²SCAN+rVV10, optB88-vdW and RPBE are single points on those structures. optB88-vdW is close kin to rev-vdW-DF2, so their agreement shows little, and RPBE has no dispersion, so it binds large fragments too weakly. A star marks what is adsorbed. Each fragment is alone in its cell on a clean face, where a film that grows is crowded and rough. Energies are electronic, with no zero-point energy unless they say so. The slab is Ru32Si32, with its lowest 32 atoms held, in a cell of 0.97 nm² by 22.5 Å, with a dipole correction. Its k-mesh is 2×2 shifted for structures and 3×3 for energies, which are extrapolated from a Gaussian smearing of 0.2 eV. Each energy had a search for lower electronic states. rev-vdW-DF2's also tested for a magnet, and the other methods have spin only where it found one. Wavenumbers are with the slab held still, so by the reduced mass the stretch of a bond to one of its atoms is too low, by up to about half where that atom is much the lighter. Reactants and products are each at their lowest found, and apart, from runs that aren't among those timed here. Atoms count as bonded within 1.22 times the sum of their covalent radii plus 0.1 Å, and hollows of different stacking aren't told apart.", "search": "The learned potential PET-MAD began 18 scans and 40 guesses with the bonds half made, and refined the lowest, which it also tried at 24 other places. Another learned potential climbed from 32 copies of the lowest tops. DFT tried 3 of the lowest paths, and a lower one may exist. Moves between sites and conformers are taken to be faster than the step. One calculator jumped between all these structures, which is the likely cause of any warning on its trajectory's energy.", "known_errors": ["Against 15 barriers of small molecules on Ru, Rh, Ir and NiAl, derived from measurements (three are those of functionals that match molecular beams, one of them RPBE), the mean absolute error was 0.41 eV (46% of the mean size) in rev-vdW-DF2, 0.50 (55%) in r²SCAN+rVV10, 0.35 (39%) in optB88-vdW and 0.16 (18%) in RPBE. On average rev-vdW-DF2 put the 7 from the gas 0.56 eV (77%) too low, the 5 splittings on the surface 0.29 eV (31%) too low and the 3 recombinations 0.28 eV (22%) too high. In rev-vdW-DF2, 29 differences between them of over 0.2 eV (0.87 on average) were 58% off, and 86% had the right sign. So rev-vdW-DF2 missed our pass mark (0.2 eV and 25%, with differences under 50% off and 85% right in sign). RPBE met it. Trends between faces are barely tested. No measured case had a halogen, a precursor or a large ligand, or was on Mo or a silicide.", "In all 26 whole reactions that were checked against tabulated enthalpies (of metal halides, carbonyls and RuO₄), all four methods put the way from the gaseous precursor to the film too far uphill, by a mean 1.6 to 1.9 eV a molecule (47% to 57% of the mean size). Their spread doesn't show this error, and how it's shared among the steps is unknown.", "A random 162 steps were searched again on PET-MAD alone, about three times as hard and from another seed. In rev-vdW-DF2 its top was over 0.1 eV lower (about 14% of a typical barrier) in 24, and that much higher in 11. Only 10 of the lower ones were converged saddles that lead to the products, and those were at most 0.5 eV lower.", "As a test of the program alone, VASP made r²SCAN+rVV10 single points on the same structures for 1099 steps of smaller fragments without spin. Its barriers differed from our DFT code's by a mean 0.004 eV (0.6% of their mean size), and by at most 0.03."], "outcome": "The top is a saddle that was converged on DFT's forces, with a negative curvature along its mode. DFT relaxations from its two sides gave the structures before and after it. Those could stop at 0.05 eV/Å, so either may be a shelf and no true minimum.", "top_above_the_reactants_eV": {"rev-vdW-DF2": 0.23, "r²SCAN+rVV10": 0.25, "optB88-vdW": 0.19, "RPBE": 0.28, "range": "0.09 eV, 38% of their mean size (0.06 eV without RPBE)"}, "reaction_energy_eV": {"rev-vdW-DF2": 0.14, "r²SCAN+rVV10": 0.16, "optB88-vdW": 0.13, "RPBE": 0.13, "range": "0.03 eV, 21% of their mean size (0.03 eV without RPBE)", "signs": "agree"}, "rates": {"about": "By transition-state theory, at kT/h over the highest in free energy of the top and the two sides, with no tunnelling, diffusion or count of equivalent paths. Where two fragments meet, a constant is per site, and is to be multiplied by both coverages. The adsorbate's atoms vibrate harmonically on a rigid slab, with imaginary modes and those under 50 cm⁻¹ raised to that, which understates the entropy of what is loosely bound.", "°C": [200, 300, 400], "forward": {"rev-vdW-DF2_zero_point_change_to_the_top_eV": -0.03, "rev-vdW-DF2_prefactor_over_the_top_at_300_°C_per_s": "8.3e+12", "log10_rate_constant_per_s": {"rev-vdW-DF2": [10.8, 11.2, 11.5], "r²SCAN+rVV10": [10.5, 11.0, 11.3], "optB88-vdW": [11.2, 11.5, 11.7], "RPBE": [10.2, 10.7, 11.1], "range": [1.0, 0.8, 0.6], "range_without_RPBE": [0.7, 0.5, 0.4]}}, "backward": {"rev-vdW-DF2_zero_point_change_to_the_top_eV": 0.0, "rev-vdW-DF2_prefactor_over_the_top_at_300_°C_per_s": "1.4e+12", "log10_rate_constant_per_s": {"rev-vdW-DF2": [11.2, 11.4, 11.5], "r²SCAN+rVV10": [11.2, 11.3, 11.5], "optB88-vdW": [11.4, 11.6, 11.6], "RPBE": [10.5, 10.8, 11.0], "range": [0.9, 0.8, 0.6], "range_without_RPBE": [0.2, 0.3, 0.1]}}}, "in_rev-vdW-DF2": {"apart": {"RuCl2(CO)*": "Ru to 2 Ru and 2 Si; Cl to 1 Ru (×2)", "RuCl(CO)*": "Ru to 2 Ru and 2 Si; Cl to 1 Ru", "Cl*": "Cl to 2 Ru"}, "along_the_path": {"before": {"eV_against_the_top_on_the_structures_mesh": -0.02, "parting_Ru1–Cl4_Å": 2.7, "bonded": "Ru to 2 Ru and 2 Si; Cl to 1 Ru (×2)"}, "top": {"eV_against_the_top_on_the_structures_mesh": 0.0, "parting_Ru1–Cl4_Å": 3.23, "bonded": "Ru to 2 Ru and 2 Si; Cl to 1 Ru (×2)"}, "after": {"eV_against_the_top_on_the_structures_mesh": -0.14, "parting_Ru1–Cl4_Å": 4.68, "bonded": "Ru to 2 Ru and 2 Si; Cl to 2 Ru and 1 Si; Cl to 1 Ru"}}, "at_the_top": {"bonds_to_the_slab_Å": {"Ru1–Si(s)": [2.29, 2.33], "Ru1–Ru(s)": [2.85, 2.87], "Cl4–Ru(s)": [2.42], "Cl5–Ru(s)": [2.51]}, "own_bonds_Å": {"Ru1–C2": 1.87, "C2–O3": 1.16, "Ru1–Cl5": 2.35}, "bader_charge_e": -1.32, "bader_charges_e": {"Ru1": -0.09, "C2": 0.83, "O3": -1.1, "Cl4": -0.49, "Cl5": -0.45}, "work_function_eV": {"clean": 5.14, "with_it": 5.79}, "d_band_centre_of_the_bonded_atoms_when_clean_eV": -1.33, "largest_move_of_a_slab_atom_Å": 0.19, "wavenumbers_cm-1": "28 49 53 60 100 118 137 178 186 242 293 325 447 499 1915", "structure_Å": "Ru1 0.00 0.00 1.73; C2 -1.36 0.98 2.56; O3 -2.14 1.58 3.17; Cl4 -0.45 -3.15 2.27; Cl5 2.11 -0.78 2.41; Si(s) 0.90 1.36 0.06; Si(s) -0.86 -1.14 -0.06; Ru(s) 1.91 -1.16 -0.06; Ru(s) -1.69 1.33 -0.14; Ru(s) 0.05 -3.52 -0.08"}}, "doubts": ["Some of these results are doubtful; see the notes after them."], "notes_on_the_results": {"doubts": ["On a rigid slab the saddle has no imaginary mode, so its lowest one is left out of the rates."]}, "run_times": ["a search for a fragment's poses with the learned potential PET-MAD (69 atoms): 528 s on 16 vCPUs (AMD EPYC).", "a search for a step's saddles with the learned potential PET-MAD (69 atoms): 916 s on 16 vCPUs (AMD EPYC).", "rev-vdW-DF2 search for a saddle and its ends in our DFT code, with the learned potential PET-MAD choosing the steps, 2 runs (69 atoms): 366 to 483 s each on 16 vCPUs (AMD EPYC).", "rev-vdW-DF2 relaxation of a slab in our DFT code (64 atoms): 22 s on 16 vCPUs (AMD EPYC).", "rev-vdW-DF2 single point on a slab in our DFT code, with a search for lower electronic states, 3 runs (64 to 69 atoms): 13 to 181 s each on 16 vCPUs (AMD EPYC).", "r²SCAN+rVV10 single point on a slab in our DFT code, with a search for lower electronic states, 2 runs (64 to 69 atoms): 57 to 110 s each on 16 vCPUs (AMD EPYC).", "optB88-vdW single point on a slab in our DFT code, with a search for lower electronic states, 2 runs (64 to 69 atoms): 25 to 50 s each on 16 vCPUs (AMD EPYC).", "RPBE single point on a slab in our DFT code, with a search for lower electronic states, 2 runs (64 to 69 atoms): 15 to 35 s each on 16 vCPUs (AMD EPYC).", "searches for saddles and their ends with a learned potential, and not DFT (69 atoms): 23 s on one shared H100.", "rev-vdW-DF2 force constants of an adsorbate by finite differences in our DFT code (69 atoms): 398 s on 16 vCPUs (AMD EPYC)."]}